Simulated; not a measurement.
{"formula": "La2BiO2", "space_group": "I4/mmm", "property": "dilute substitutional solute", "of": {"solute": "Al"}, "method": {"name": "r²SCAN supercell, relaxed in a fixed cell and corrected for its strain", "program": "dft", "known_error": "In pure non-magnetic metals, plain r²SCAN missed 22 measured heats of solution by 0.13 eV on average and up to 0.5, 32 changes of volume by 0.6 Å³ and up to 3.8, with transition metals' the worst, and 18 bindings with a vacancy by 0.07 eV and up to 0.2, and all three heats at saturation were 0.3 to 0.7 eV too high; no compound was checked."}, "notes": ["One atom of Al took the place of one of La or Bi or O in a supercell of 50 atoms that repeats every 9.6 Å, and the atoms were relaxed in the fixed cell. Each of three unlike sites was calculated.", "The values leave out spin–orbit coupling."], "caution": "Some of these results are doubtful; see the notes after them.", "structure": {"cell": {"a": 4.077, "c": 14.239}, "sites": [["La", "4e", 0, 0, 0.3353], ["Bi", "2a", 0, 0, 0], ["O", "4d", 0, 0.5, 0.25]], "relaxed_in": "r²SCAN", "starting_structure": "a calculated one from the Materials Project"}, "values": {"replaces": "La", "heat_of_solution_from_its_element_eV": -0.68, "chemical_potential_of_the_replaced_atom_for_that_heat_from_its_element_eV": -3.55, "replaces_at_saturation": "Bi", "heat_of_solution_at_saturation_eV": 0.99, "change_of_volume_Å3_per_solute_atom": -14.9}, "ground_state": {"method": "r²SCAN", "program": "dft", "energy_above_hull_meV_per_atom": 0, "magnetic_order": "none"}, "notes_on_the_results": {"notes": ["Its heat of solution on La is −0.68 eV, counted from fcc Al (space group Fm-3m), so dissolving it gives off heat. That is for the growth of the host that favours the solute most, with a chemical potential, counted from the element at 0 K, of −3.55 eV for La, in equilibrium with elemental Bi and solid La₂O₃ from the Materials Project. The heat would be 0.38 eV on Bi and 2.80 eV on O, in the growth that favours each. So those differences needn't be site preferences. The Al prefers the site of La to that of Bi by 2.58 eV where the host is grown poorest in La, and the site of Bi to that of La by 1.38 eV where it is poorest in Bi or O. At saturation the heat on Bi is 0.99 eV, with chemical potentials, counted from the elements at 0 K, of −0.61 eV for Al and −1.52 eV for Bi, in equilibrium with solid La₃BiO₃ (structure by analogy), solid LaBi from the Materials Project and solid LaAlO₃ from the Materials Project. That heat depends on how stable solid La₃BiO₃ really is, for which only a predicted structure was used. The higher the heat at saturation, the less dissolves.", "With the Al on La, relaxing moves the nearest atoms: 4 O by 0.06 Å inwards on average. The Al ends 1.29 Å off the site, and as nearest neighbours has 4 O at 1.85 Å. By the cell's stress and the host's bulk modulus, each atom of Al would shrink the crystal by 14.9 Å³, or 63% of a mean atom's volume. For the fixed cell's strain, 0.03 eV has been taken off its energy there. For a large misfit, larger cells changed the heats by up to 0.2 eV in our three tests, and may change them by more. The solute is set against the supercell relaxed without it, which lies 0.05 eV under the undistorted crystal. This state has no moments, and no run started with one on the solute.", "On Bi the Al would change the volume by +2.7 Å³, and has 4 Bi at 3.16 to 4.49 Å, 8 La at 3.57 to 3.95 Å and 8 O at 4.05 to 4.30 Å. There, counted from the host as it distorts by itself, one Bi lies 9.1 Å away, about as far as the supercell reaches, yet its bond to one Bi, which is 5.8 Å from the defect, goes from 4.28 to 4.50 Å. So the distortion may be that of the defect and its copies together, and a lone one's may differ.", "With the Al on O, a check fails. Of the 25 atoms over 5.8 Å away, it moves 2 by more than the 0.5 Å that is allowed. The largest such move is Bi's 0.51 Å, so the supercell may be too small for it, or the crystal unstable. That bears only on a much dearer site's figure.", "No run began with the Al between the atoms, but from the site of O it moved to such a place. So the figures for that site are really for an interstitial atom together with a vacancy, and an interstitial place may be the cheapest of all. Each cell was relaxed again after the Al had been pushed 0.3 Å off its place, so that no symmetry could hold it. That lowered the cell's energy by 0.03 eV for the lone Al on Bi, and the results above are for that form. A lower form may still have been missed. Zero-point motion and the entropy of vibrations are left out."]}, "run_times": {"this_property": ["Choice of a supercell: 3 s on 16 vCPUs (AMD EPYC).", "r²SCAN single point, 3 runs (5 atoms, 1,280 k-points): 21 to 27 s each on 4 vCPUs (AMD EPYC), summing to 75 s.", "r²SCAN single point, 8 runs (50 atoms, 128 k-points): 1.8 to 16 min each on 16 vCPUs, summing to 50 min.", "r²SCAN relaxation in a fixed cell, 10 runs (50 atoms, 18 k-points): from 49 s (5 steps) to 5.8 min (7 steps) on 16 vCPUs, summing to 30 min.", "Together these used 21 vCPU-hours.", "Its runs, timed or not, include those on the perfect crystal, but not any shared ones behind its elements' energies and its competing phases."]}}